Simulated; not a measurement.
{"formula": "RaCo2P2", "space_group": "I4/mmm", "property": "band gap", "method": {"name": "HSE06, without phonons or spin–orbit coupling", "program": "dft", "known_error": "In our tests HSE06 closed several narrow gaps, of up to 0.3 eV, and an optical one of 0.75 eV. A zero can also be false where the real crystal has a lower symmetry."}, "notes": ["The run keeps the crystal's symmetry, so it could miss a gap that needs orbitals or charges to order.", "The remaining notes are on the crystal's structure and ground state.", "Nearly all the compounds of Ra from which the hull is built are copies of like elements' compounds, so a missing competing phase is likelier than usual.", "r²SCAN can give a metal moments that are too large, or that the real one lacks, and can choose the wrong order."], "caution": "The crystal's structure or ground state is in some doubt; see the notes after the results.", "structure": {"cell": {"a": 3.835, "c": 12.669}, "sites": [["Ra", "2a", 0, 0, 0], ["Co", "4d", 0, 0.5, 0.25], ["P", "4e", 0, 0, 0.3354]], "relaxed_in": "r²SCAN", "starting_structure": "a guess, made by putting other elements into another crystal's structure, with its cell estimated from like compounds, by learned potentials and a fit to DFT's volumes"}, "values": {"band_gap_eV": 0.0, "sizes_of_the_largest_moments_within_atomic_spheres_μB": {"Co": 0.76}}, "ground_state": {"method": "r²SCAN", "program": "dft", "energy_above_hull_meV_per_atom": 0, "band_gap_eV": 0.0, "band_gap_with_spin_orbit_eV": 0.0, "magnetic_order": "ferromagnetic", "kind_of_order_is_decided_in_this_method": false}, "notes_on_the_results": {"notes": ["Neither spin has a gap at the Fermi level in HSE06.", "The remaining notes are on the crystal's structure and ground state.", "The magnetic order is undecided, since the lowest states are too close to rank with confidence."]}, "run_times": {"this_property": ["HSE06 single point with band energies (5 atoms, 147 k-points, bands at 11 k-points, spin-polarised): 42 s on 16 vCPUs (Intel Xeon).", "HSE06 single point (5 atoms, 147 k-points, spin-polarised): 28 s on 16 vCPUs (Intel Xeon).", "Together these used 19 vCPU-minutes."]}}